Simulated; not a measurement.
{"formula": "KYP4O12", "space_group": "P2_1", "property": "elastic stiffness", "method": {"name": "r²SCAN, from the stresses under strains of about 1% with the atoms relaxed, at 0 K", "program": "dft", "known_error": "In our tests of r²SCAN on semiconductors and insulators without moments, the bulk modulus was typically 6% from the measured one (167 crystals), and the shear modulus 4%, mostly too high (57)."}, "notes": ["The constants are the independent ones, in Voigt's notation, with x along a and y in the plane of a and b.", "The first three moduli are a polycrystal's, as Hill's means of Reuss's and Voigt's bounds, and they give the sound speeds and the Debye temperature. The hydrostatic bulk modulus is a single crystal's, in the limit of zero pressure. The minimum conductivity is Cahill's estimate of what vibrations alone would carry in the same solid fully disordered, at high temperature, and isn't the crystal's.", "An elastically stable crystal can still have unstable vibrations.", "The remaining notes are on the crystal's structure and ground state.", "The gap in r²SCAN is typically 20 to 30% too narrow, by our tests."], "values": {"bulk_modulus_GPa": 55.9, "shear_modulus_GPa": 39.8, "young_modulus_GPa": 96.6, "poisson_ratio": 0.21, "elastically_stable": true, "elastic_constants_GPa": {"C11": 108, "C12": 20.7, "C13": 37.9, "C22": 99.8, "C23": 35.5, "C33": 117, "C44": 31.8, "C55": 54.0, "C66": 42.7, "C15": -8.6, "C25": -13.5, "C35": 3.1, "C46": -3.9}, "density_g_per_cm3": 3.12, "hydrostatic_bulk_modulus_GPa": 54.8, "bulk_modulus_bounds_GPa": [54.8, 56.9], "shear_modulus_bounds_GPa": [38.6, 41.0], "universal_anisotropy_index": 0.35, "bulk_over_shear_modulus": 1.4, "young_moduli_along_x_y_z_GPa": [93.3, 84.7, 93.3], "linear_compressibilities_along_x_y_z_per_TPa": [6.62, 7.58, 4.04], "longitudinal_sound_speed_km_per_s": 5.91, "transverse_sound_speed_km_per_s": 3.58, "mean_sound_speed_km_per_s": 3.95, "debye_temperature_K": 499, "minimum_lattice_thermal_conductivity_W_per_m_K": 1.3}, "structure": {"cell": {"a": 7.238, "b": 8.316, "c": 7.862, "beta": 91.64}, "sites": [["K", "2a", 0.233, -0.0131, 0.2804], ["Y", "2a", 0.2628, 0.3018, 0.7572], ["P", "2a", 0.0635, 0.9264, 0.905], ["P", "2a", 0.115, 0.5541, 0.401], ["P", "2a", 0.4014, 0.719, 0.9029], ["P", "2a", 0.4973, 0.4526, 0.3802], ["O", "2a", 0.0252, 0.709, 0.3532], ["O", "2a", 0.0355, 0.4136, 0.2793], ["O", "2a", 0.0751, 0.3984, 0.9618], ["O", "2a", 0.1103, 0.4977, 0.58], ["O", "2a", 0.18, 0.0725, 0.9281], ["O", "2a", 0.1889, 0.7692, 0.8913], ["O", "2a", 0.3235, 0.5659, 0.3421], ["O", "2a", 0.3337, 0.0548, 0.6151], ["O", "2a", 0.4137, 0.5563, 0.8265], ["O", "2a", 0.4648, 0.352, 0.5334], ["O", "2a", 0.4752, 0.7479, 0.0791], ["O", "2a", 0.4899, 0.3438, 0.2137]], "relaxed_in": "r²SCAN", "starting_structure": "a measured one from the Crystallography Open Database"}, "ground_state": {"method": "r²SCAN", "program": "dft", "energy_above_hull_meV_per_atom": 0, "magnetic_order": "none"}, "run_times": {"this_property": ["r²SCAN relaxation in a fixed cell for the elastic constants, 9 runs (36 atoms, 48 k-points): from 34 s (4 steps) to 1.7 min (8 steps) on 16 vCPUs (AMD EPYC), summing to 9.7 min."]}}